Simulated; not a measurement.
{"formula": "Ta2Pt9Al", "space_group": "P4/mmm", "property": "orbital make-up of the electronic states", "method": {"name": "r²SCAN, with Löwdin's projections of the states", "program": "our DFT code", "known_error": "In our tests on 61 crystals, our DFT code and VASP agreed within 0.05 eV on a centre and 1 point on a share nine times in ten, but another choice of orbitals often changes a share by 10 to 60% of itself, and typically moves a centre by 0.1 eV, or by 0.3 for an early metal's d and 0.7 for a metal's p."}, "notes": ["Our DFT code projects the states on free atoms' orbitals, made orthogonal by Löwdin's method, and our own script averages over energy, so counts and shares are approximate.", "A shell's centre is the mean energy of the middle 80% of its filled states, over all its element's atoms, and its marks are the means around their 10% and 90% points. Its count includes its share of the bonds, so a formally empty shell has one too.", "Energies are from the Fermi level, and states are counted down to −12 eV, or −17 for Ta 5d and Al 3p. A shell may have gaps between its marks, so its centre is a mean and needn't be a level. Weight in a distant band can pull a mark far out, and the centre too.", "Densities of states are of both spins, and are converged to about 5%, except beside narrow peaks and in dips. Those at the Fermi level are averaged over about 0.1 eV, so beside a steep edge they take in its tail.", "The rest of the states lies in shells that aren't named, such as most elements' outer s, or in no orbital, as between the atoms. Most metals' empty p shells aren't projected on, so their neighbours' counts and shares take in part of that weight.", "These states are calculated without spin–orbit coupling, which would split Pt 5d and Ta 5d."], "values": {"filled_shells": {"Ta 5d": {"electrons_per_atom": 3.8, "centre_eV": -4.75, "lower_mark_eV": -7.6, "upper_mark_eV": -1.6}, "Pt 5d": {"electrons_per_atom": 8.9, "centre_eV": -4.52, "lower_mark_eV": -7.1, "upper_mark_eV": -1.9}, "Al 3p": {"electrons_per_atom": 2.2, "centre_eV": -5.36, "lower_mark_eV": -8.5, "upper_mark_eV": -1.6}}, "states_at_the_fermi_level_per_eV_per_atom": 0.54, "mean_states_per_eV_per_atom_in_ranges_from_the_fermi_level": {"−1.5 to 0 eV": 0.35, "−0.3 to 0 eV": 0.24, "0 to 0.3 eV": 0.99, "0 to 1.5 eV": 0.92}, "shares_at_the_fermi_level_percent": {"Ta 5d": 44, "Pt 5d": 39, "Al 3p": 7, "the rest": 11}, "states_at_the_fermi_level_per_eV_per_atom_of_its_element": {"Ta 5d": 1.43, "Pt 5d": 0.28, "Al 3p": 0.42}}, "structure": {"cell": {"a": 3.946, "c": 11.853}, "sites": [["Ta", "2g", 0, 0, 0.327], ["Pt", "1c", 0.5, 0.5, 0], ["Pt", "2e", 0, 0.5, 0.5], ["Pt", "2h", 0.5, 0.5, 0.3341], ["Pt", "4i", 0, 0.5, 0.1675], ["Al", "1a", 0, 0, 0]], "relaxed_in": "r²SCAN", "starting_structure": "a calculated one from the Alexandria database"}, "ground_state": {"method": "r²SCAN", "program": "our DFT code", "energy_above_hull_meV_per_atom": 57, "magnetic_order": "none"}, "notes_on_the_results": {"notes": ["Within 1.5 eV of the Fermi level the density of states, per eV and atom and averaged over about 0.1 eV, is highest (1.42) at +0.75 eV. It stays above half of that from +0.03 to +1.03 eV. Within 1.5 eV of the Fermi level it is lowest (0.10) at −0.35 eV."]}, "run_times": {"this_property": ["Our DFT code, r²SCAN single point with density of states (12 atoms, 243 k-points, 1,734-point k-mesh for the density of states): 16 s on 16 vCPUs (AMD EPYC)."]}}